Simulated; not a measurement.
{"property": "migration barrier of a dopant or an impurity", "host": "MgO", "host_structure": "rock-salt", "guest": "Al", "defect": "interstitial Al", "charge": 1, "unpaired_electrons": 0, "choice_of_charge": "A rough first look in r²SCAN tried the charges +3 and +1. This one was taken as the lowest of those over part of the gap. It needn't be the stable one at a given Fermi level.", "definition": "The highest point of the lowest path that was found on which the guest can travel without end in at least one direction, counted from the defect's lowest form (a form is a relaxed local minimum), at a fixed charge and spin. As for diffusion in equilibrium, the path needn't pass through that form, though a guest that starts there has to get out of it first. The guest may take a host atom's site while that atom stays beside it (within 3.3 Å for the lowest form, unless the path has a lower one, and about 4.7 Å on the way, or 0.3 Å more in the larger cell). It leaves out the energy to form the defect, and any trapping at others.", "method": "Plane-wave PAW DFT in our DFT code, on the host's r²SCAN lattice, with the supercell fixed and all atoms free. Forms were relaxed from many starts and joined by climbing-image elastic bands, in r²SCAN at 420 eV, in 128 sites with one mean-value k-point. The search then went on from its low forms and hops in 250 sites with the Γ point. In all it took 72 relaxations and 40 bands in r²SCAN. r²SCAN's barrier is from single points on the deciding structures, at 520 eV with one mean-value k-point. HSE06's adds to each of those the change from r²SCAN to HSE06 in the 128-site cell, where both relaxed the forms and the bands. HSE06 had no search of its own. The barrier has no spin polarisation. Single points at 420 eV, with the searches' k-points, then tested the lowest form and the highest saddle against r²SCAN's triplet and, if that lay under 2.5 eV above, against a start with opposite spins. Warnings about magnetism can come from those. A charged cell has a uniform background, and no correction, which would nearly cancel in a barrier. There is no zero-point, thermal, spin–orbit or added dispersion term.", "known_errors": "Against measured barriers of interstitials, r²SCAN missed 13 in covalent semiconductors, mostly silicon, by 0.11 eV on average (at worst 0.75 too low); 5 of H, Li and He in TiO₂, SnO₂ and In₂O₃ by 0.42 eV on average (at worst 1.15 too low); and 10 loosely measured ones, most in nitrides, by 0.43 eV on average (at worst 1.15 too low). HSE06 did about as well. None was of a halogen or in HfO₂, ZrO₂ or Al₂O₃, and a measured barrier can include trapping or be along a harder direction. The search can miss a lower form or path. A second one, with other random starts and twice the effort, moved 3 of 97 barriers by over 0.1 eV. VASP, on the same structures, came within 0.02 eV of 18 r²SCAN barriers of closed-shell defects in hosts with a gap, on average, and 0.11 at worst.", "migration_barrier_eV": {"r2SCAN": 1.64, "HSE06": 1.6}, "r2SCAN_barrier_is_for_travel": "in all three dimensions", "directions": {"about": "These are r²SCAN's as relaxed, and those by extent count from form A. Directions and planes are in the conventional cell, and stand for their equivalents, which together may span more dimensions than one path does. All but the lowest had a lighter search, and so are upper bounds.", "r2SCAN_barriers_by_extent_of_travel_eV": {"in all three dimensions": 1.63}}, "path": {"about": "Structures and energies here are r²SCAN's as relaxed, before the final single points, and energies count from form A. A letter stands for all of a form's copies by symmetry, and a hop may be taken either way. Up to five of the lowest forms are listed, with those on the path. Other atoms than those named may lie well off their sites.", "forms": {"A": {"r2SCAN_energy_eV": 0.0, "is": "Al 0.9 Å from a site of Mg, with a displaced Mg atom 2.2 Å from it. Nearest to the guest are 3 O at 1.80 Å and 1 Mg at 2.23 Å."}}, "hops": [{"hop": 1, "between": ["A", "A"], "largest_moves": "Mg by 1.5 Å and Al by 1.1 Å", "r2SCAN_energies_along_it_eV": [0.0, 0.8, 1.63, 1.28, 0.3, 0.0], "is_the_highest": true}, {"hop": 2, "between": ["A", "A"], "largest_moves": "Al by 1.5 Å, Mg by 1.1 Å and Mg by 1.1 Å", "r2SCAN_energies_along_it_eV": [0.0, 0.24, 0.72, 0.89, 0.5, 0.0]}], "a_sequence_of_hops_that_repeats": [1, 2], "at_the_highest_saddle": "Nearest to the guest are 2 O at 1.75 Å, 1 O at 2.02 Å and 1 Mg at 2.18 Å."}, "r2SCAN_as_relaxed_by_sites_in_the_supercell_eV": {"128": 1.66, "250": 1.63, "128, for the larger cell's form and saddle": 1.66}, "structures": {"about": "The cells are the host's r²SCAN ones. The atoms are those within 4.5 Å of the guest, in Å from it, as r²SCAN relaxed them. The saddle needn't lie beside the lowest form.", "space_group": "Fm-3m (225)", "conventional_cell_ang": [[4.204, 0.0, 0.0], [0.0, 4.204, 0.0], [0.0, 0.0, 4.204]], "supercell_ang": [[0.0, 10.511, 10.511], [10.511, 0.0, 10.511], [10.511, 10.511, 0.0]], "lowest_form": ["Al 0.00 0.00 0.00", "O -1.72 0.37 0.37", "O 0.37 -1.72 0.37", "O 0.37 0.37 -1.72", "Mg 1.29 1.29 1.29", "Mg 0.53 -1.74 -1.75", "Mg -1.74 0.53 -1.75", "Mg -1.75 -1.75 0.53", "O -1.61 -1.61 -1.61", "O 0.60 0.60 2.91", "O 0.60 2.91 0.60", "O 2.91 0.60 0.60", "Mg 0.53 2.66 -1.52", "Mg 2.66 0.53 -1.52", "Mg -1.52 2.66 0.53", "Mg 2.66 -1.52 0.53", "Mg -1.53 0.53 2.66", "Mg 0.53 -1.53 2.66", "O -1.56 -1.56 2.62", "O -1.56 2.62 -1.56", "O 2.62 -1.56 -1.56", "Mg -3.73 0.52 0.52", "Mg 0.52 -3.73 0.52", "Mg 0.52 0.52 -3.73", "O -1.56 2.63 2.63", "O 2.63 2.63 -1.56", "O 2.63 -1.56 2.63", "Mg 0.45 2.84 2.84", "Mg 2.84 0.45 2.84", "Mg 2.84 2.84 0.45", "O -3.73 0.53 -1.61", "O -3.73 -1.61 0.53", "O -1.61 -3.73 0.53", "O 0.53 -3.73 -1.61", "O -1.61 0.53 -3.73", "O 0.53 -1.61 -3.73", "Mg -3.71 -1.60 -1.60", "Mg -1.60 -3.71 -1.60", "Mg -1.60 -1.60 -3.71", "O 2.59 2.59 2.59"], "highest_saddle": ["Al 0.00 0.00 0.00", "O 1.70 -0.15 -0.39", "O -0.39 -0.15 1.70", "O -0.47 1.91 -0.47", "Mg -1.54 -0.01 -1.54", "Mg 1.74 -0.23 1.74", "Mg 1.64 1.99 -0.57", "Mg -0.57 1.99 1.64", "O -0.57 -2.54 -0.57", "Mg 1.51 -2.38 -0.57", "Mg -0.57 -2.38 1.51", "O 1.56 1.90 1.56", "O -3.04 -0.21 -0.52", "O -0.53 -0.21 -3.04", "Mg 1.51 -0.22 -2.73", "Mg -2.73 -0.22 1.51", "O 1.54 -2.32 1.54", "Mg -0.49 1.93 -2.82", "Mg -2.82 1.93 -0.49", "Mg -0.55 -2.34 -2.69", "Mg -2.69 -2.34 -0.55", "O 1.54 1.88 -2.68", "O -2.68 1.88 1.54", "Mg 3.70 -0.22 -0.56", "Mg -0.56 -0.22 3.70", "O 1.53 -2.31 -2.67", "O -2.67 -2.31 1.53", "O 3.70 -0.22 1.57", "O 1.57 -0.22 3.70", "O -2.62 1.68 -2.62", "Mg -0.57 3.99 -0.57", "O 3.67 1.91 -0.57", "O -0.57 1.91 3.67", "O 1.55 4.01 -0.58", "O -0.58 4.01 1.55", "O 3.63 -2.33 -0.57", "O -0.57 -2.33 3.63", "Mg -3.08 -0.30 -3.08", "Mg 3.67 1.91 1.54", "Mg 1.54 1.91 3.67", "O -2.70 -2.23 -2.70"]}, "warnings_in_any_run_including_those_set_aside": {"cutoff_below_recommended": "The cutoff of 420 eV is below the recommended 500 eV.", "lost_moment": "An atom or the cell lost its initial magnetic moment."}, "run_times": ["a first look at one charge, with several r²SCAN relaxations side by side, in our DFT code (129 atoms): 155 s on 16 vCPUs (AMD EPYC).", "a stretch of the search, which is many r²SCAN relaxations and elastic bands, in our DFT code, 2 runs (129 to 251 atoms): 747 to 4,350 s each on 16 vCPUs (AMD EPYC).", "r²SCAN single point, in our DFT code, 2 runs (129 atoms): 28 to 34 s each on 16 vCPUs (AMD EPYC).", "r²SCAN single point, at the higher cutoff and on the finer mesh, in our DFT code, 2 runs (251 atoms): 54 to 59 s each on 16 vCPUs (AMD EPYC).", "relaxations in r²SCAN and then in HSE06, in our DFT code (129 atoms): 109 s on 16 vCPUs (AMD EPYC).", "elastic bands in r²SCAN and then in HSE06, with their ends' relaxations, in our DFT code (129 atoms): 357 s on 16 vCPUs (AMD EPYC).", "HSE06 single point, in our DFT code (129 atoms): 71 s on 16 vCPUs (AMD EPYC).", "r²SCAN single points that test a closed shell against spin-polarised states, in our DFT code (251 atoms): 253 s on 16 vCPUs (AMD EPYC).", "r²SCAN and HSE06 single points that test a closed shell against spin-polarised states, in our DFT code, 2 runs (129 atoms): 546 to 638 s each on 16 vCPUs (AMD EPYC)."]}